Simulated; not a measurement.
{"step": "Co(tmeda)Cl* + AlH3Cl* → CoH(tmeda)Cl* + AlH2Cl*", "abbreviations": {"tmeda": "tetramethylethylenediamine, C6H16N2"}, "face": "CoAl(110)", "about": "Part of a network of reactions for the thermal atomic layer deposition of CoAl on itself. The slab was cut from the crystal at rev-vdW-DF2's lattice (a = 2.839 Å), and is 6.2 Å thick, with its lowest 50% of atoms held and Al and Co outermost. It's the face that NiAl and RhAl have lowest in rev-vdW-DF2, and its surface energy is 5% above that of CoAl's own lowest, (210), at the middle of the film's range of chemical potentials. In rev-vdW-DF2's tests of this slab with Cl, CO and an adatom, a finer k-mesh than the energies' moved an energy of adsorption by up to 0.02 eV (0.8%), a wider cell (where the site was the same) by 0.006 eV (0.3%), and more held layers by 0.04 eV (1.9%), where the percentages are of those energies' mean size. The clean slab has no moment in rev-vdW-DF2, but r²SCAN+rVV10 has a magnetic state that is 41 meV an atom lower, which isn't used.", "method": "Plane-wave PAW DFT in our DFT code. rev-vdW-DF2 made the structures and vibrations, from starts that learned potentials proposed, and r²SCAN+rVV10, optB88-vdW and RPBE are single points on those structures. optB88-vdW is close kin to rev-vdW-DF2, so their agreement shows little, and RPBE has no dispersion, so it binds large fragments too weakly. A star marks what is adsorbed. Each fragment is alone in its cell on a clean face, where a film that grows is crowded and rough. Energies are electronic, with no zero-point energy unless they say so. The slab is Al56Co56, with its lowest 56 atoms held, in a cell of 1.60 nm² by 25 Å, with a dipole correction. Its k-mesh is 2×2 shifted for structures and 2×2 shifted for energies, which are extrapolated from a Gaussian smearing of 0.2 eV. Each energy had a search for lower electronic states. rev-vdW-DF2's also tested for a magnet, and the other methods have spin only where it found one. Wavenumbers are with the slab held still, so by the reduced mass the stretch of a bond to one of its atoms is too low, by up to about half where that atom is much the lighter. Reactants and products are each at their lowest found, and apart, from runs that aren't among those timed here. Atoms count as bonded within 1.22 times the sum of their covalent radii plus 0.1 Å, and hollows of different stacking aren't told apart.", "search": "The learned potential PET-MAD began 18 scans and 40 guesses with the bonds half made, and refined the lowest, which it also tried at 24 other places. Another learned potential climbed from 32 copies of the lowest tops. DFT tried 1 of the lowest paths, and a lower one may exist. Moves between sites and conformers are taken to be faster than the step. One calculator jumped between all these structures, which is the likely cause of any warning on its trajectory's energy.", "known_errors": ["Against 15 barriers of small molecules on Ru, Rh, Ir and NiAl, derived from measurements (three are those of functionals that match molecular beams, one of them RPBE), the mean absolute error was 0.41 eV (46% of the mean size) in rev-vdW-DF2, 0.50 (55%) in r²SCAN+rVV10, 0.35 (39%) in optB88-vdW and 0.16 (18%) in RPBE. On average rev-vdW-DF2 put the 7 from the gas 0.56 eV (77%) too low, the 5 splittings on the surface 0.29 eV (31%) too low and the 3 recombinations 0.28 eV (22%) too high. In rev-vdW-DF2, 29 differences between them of over 0.2 eV (0.87 on average) were 58% off, and 86% had the right sign. So rev-vdW-DF2 missed our pass mark (0.2 eV and 25%, with differences under 50% off and 85% right in sign). RPBE met it. Trends between faces are barely tested. No measured case had a halogen, a precursor or a large ligand, or was on Mo or a silicide.", "In all 26 whole reactions that were checked against tabulated enthalpies (of metal halides, carbonyls and RuO₄), all four methods put the way from the gaseous precursor to the film too far uphill, by a mean 1.6 to 1.9 eV a molecule (47% to 57% of the mean size). Their spread doesn't show this error, and how it's shared among the steps is unknown.", "A random 162 steps were searched again on PET-MAD alone, about three times as hard and from another seed. In rev-vdW-DF2 its top was over 0.1 eV lower (about 14% of a typical barrier) in 24, and that much higher in 11. Only 10 of the lower ones were converged saddles that lead to the products, and those were at most 0.5 eV lower.", "As a test of the program alone, VASP made r²SCAN+rVV10 single points on the same structures for 1099 steps of smaller fragments without spin. Its barriers differed from our DFT code's by a mean 0.004 eV (0.6% of their mean size), and by at most 0.03."], "outcome": "On the lowest proposed path DFT couldn't converge this step's saddle, so the barrier is only an estimate, which may be too high or too low. The top is no stationary point: DFT relaxed it with its reacting coordinates held where PET-MAD's path was highest, and with springs on any other bond within the adsorbate that was about to part. ", "reaction_energy_eV": {"rev-vdW-DF2": -0.85, "optB88-vdW": -0.73, "RPBE": -0.95, "signs": "agree"}, "in_rev-vdW-DF2": {"apart": {"Co(tmeda)Cl*": "Co to 2 Al and 1 Co; Cl to 1 Co", "AlH3Cl*": "Al to 2 Al and 2 Co; Cl to 1 Al; H to 1 Co (×2)", "AlH2Cl*": "Al to 2 Al and 2 Co; H to 1 Co (×2)", "CoH(tmeda)Cl*": "Co to 2 Al and 1 Co; Cl to 1 Al and 2 Co; H to 1 Co"}, "at_the_top": {"bonds_to_the_slab_Å": {"Co1–Co(s)": [2.38, 2.67], "Co1–Al(s)": [2.8, 2.8], "Cl26–Co(s)": [2.28], "Al27–Co(s)": [2.34, 2.34], "Al27–Al(s)": [2.67, 2.82], "H29–Al(s)": [1.85], "H30–Co(s)": [1.55], "H31–Co(s)": [1.54]}, "own_bonds_Å": {"Co1–N6": 2.18, "C2–N6": 1.48, "N6–C7": 1.48, "N6–C11": 1.48, "C11–C14": 1.51, "C14–N17": 1.47, "N17–C18": 1.47, "N17–C22": 1.48, "Co1–Cl26": 2.46, "Al27–Cl28": 2.15, "Al27–H29": 1.93, "Al27–H30": 1.89, "Al27–H31": 1.89}, "bader_charge_e": -0.3, "bader_charges_e": {"Co1": 0.52, "C2": 0.29, "N6": -0.95, "C7": 0.29, "C11": 0.31, "C14": 0.32, "N17": -0.96, "C18": 0.28, "C22": 0.28, "Cl26": -0.59, "Al27": 2.04, "Cl28": -0.82}, "work_function_eV": {"clean": 5.01, "with_it": 3.9}, "d_band_centre_of_the_bonded_atoms_when_clean_eV": -0.72, "moment_of_the_cell_μB": 4.09, "largest_move_of_a_slab_atom_Å": 0.18}}, "notes": ["Whatever has over nine atoms other than H is in a wider cell than the rest. Each energy is taken against its own cell's clean slab.", "In r²SCAN+rVV10, RPBE the top lies below the reactants or the products, so the barrier is only the rise to the higher of those."], "doubts": ["Some of these results are doubtful; see the notes after them."], "notes_on_the_results": {"doubts": ["Co(tmeda)Cl* has a moment, but r²SCAN+rVV10 would make the whole slab a magnet. So that method ran without spin, and its energy includes rev-vdW-DF2's change with spin, of -0.22 eV.", "CoH(tmeda)Cl* has a moment, but r²SCAN+rVV10 would make the whole slab a magnet. So that method ran without spin, and its energy includes rev-vdW-DF2's change with spin, of -0.41 eV.", "CoH(tmeda)Cl* had the program's warning on its electronic state: unconfirmed state.", "The top has a moment, but r²SCAN+rVV10 would make the whole slab a magnet. So that method ran without spin, and its energy includes rev-vdW-DF2's change with spin, of -0.69 eV.", "The minimum just before the top, with the reactants side by side, lies 0.14 eV below them apart, so the barrier from there is that much higher."]}, "run_times": ["a search for a fragment's poses with the learned potential PET-MAD (138 atoms): 2,057 s on 16 vCPUs (Intel Xeon).", "a search for a step's saddles with the learned potential PET-MAD (143 atoms): 1,390 s on 16 vCPUs (AMD EPYC).", "rev-vdW-DF2 search for a saddle and its ends in our DFT code, with the learned potential PET-MAD choosing the steps, 2 runs (143 atoms): 1,261 to 37,398 s each on 16 vCPUs (AMD EPYC, Intel Xeon).", "rev-vdW-DF2 relaxation of a slab in our DFT code (112 atoms): 90 s on 16 vCPUs (AMD EPYC).", "rev-vdW-DF2 single point on a slab in our DFT code, with a search for lower electronic states, 4 runs (112 to 143 atoms): 39 to 1,520 s each on 16 vCPUs (AMD EPYC, Intel Xeon).", "r²SCAN+rVV10 single point on a slab in our DFT code, with a search for lower electronic states, 2 runs (112 to 143 atoms): 229 to 290 s each on 16 vCPUs (AMD EPYC).", "optB88-vdW single point on a slab in our DFT code, with a search for lower electronic states, 2 runs (112 to 143 atoms): 59 to 1,631 s each on 16 vCPUs (AMD EPYC).", "RPBE single point on a slab in our DFT code, with a search for lower electronic states, 2 runs (112 to 143 atoms): 37 to 1,435 s each on 16 vCPUs (AMD EPYC).", "searches for saddles and their ends with a learned potential, and not DFT (143 atoms): 34 s on one shared H100.", "rev-vdW-DF2 force constants of an adsorbate by finite differences in our DFT code, 6 runs (143 atoms): 1,697 to 5,011 s each on 16 vCPUs (AMD EPYC, Intel Xeon)."]}